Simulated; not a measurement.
{"formula": "CaBiO3", "space_group": "P2_1/c", "property": "spin–orbit splittings at the band edges", "method": {"name": "r²SCAN with spin–orbit coupling", "program": "dft", "known_error": "In our tests on 11 semiconductors with no atom heavier than tellurium, r²SCAN's split-off energies were typically 5% under the measured ones (in Carrier and Wei, arXiv:cond-mat/0403409), while its gaps are usually too narrow, and its spin splittings have had only one test against measurement (Sakano et al., arXiv:1205.3005)."}, "notes": ["The bands, and so the gap, were made self-consistent with spin–orbit coupling, with no atom moved.", "The crystal has an inversion, which with time reversal keeps every level twofold, so no band's spins are split.", "Coordinates of k are in the reciprocal axes of the conventional cell.", "The remaining notes are on the crystal's structure and ground state.", "With spin–orbit coupling a gap in r²SCAN is usually too narrow, so it needn't be nearer the real one than the gap without."], "values": {"r²SCAN_gap_without_the_coupling_eV": 1.03, "r²SCAN_gap_with_the_coupling_eV": 0.93, "valence_top_at": "zone-boundary point k = (0.5, 0.5, 0)", "conduction_bottom_at": "zone-boundary point k = (0.5, 0, 0)", "valence_spin_splitting_meV": 0, "valence_spin_splitting_coefficient_α_eV_Å": 0, "conduction_spin_splitting_meV": 0, "conduction_spin_splitting_coefficient_α_eV_Å": 0}, "structure": {"cell": {"a": 5.744, "b": 6.015, "c": 10.08, "beta": 124.4}, "sites": [["Ca", "4e", 0.2279, 0.0565, 0.7443], ["Bi", "2a", 0, 0, 0], ["Bi", "2d", 0.5, 0, 0.5], ["O", "4e", 0.1396, 0.1805, 0.4396], ["O", "4e", 0.2457, 0.7087, 0.4212], ["O", "4e", 0.397, 0.0693, 0.265]], "relaxed_in": "r²SCAN", "starting_structure": "a calculated one from the Materials Project"}, "ground_state": {"method": "r²SCAN", "program": "dft", "energy_above_hull_meV_per_atom": 20, "magnetic_order": "none"}, "notes_on_the_results": {"notes": ["Without the coupling, neither edge is a threefold level that lies clear of the other bands, so no split-off energy is given.", "The remaining notes are on the crystal's structure and ground state.", "The crystal lies 20 meV per atom above another structure of this formula, one from OQMD in space group R3.", "At its size, the gap in r²SCAN is typically 20 to 40% too narrow, by our tests, and can be under half the real one."]}, "run_times": {"this_property": ["r²SCAN+SOC single point with band energies (20 atoms, 36 k-points, with a search for the band edges over many further k-points): 18 s on 16 vCPUs (AMD EPYC)."]}}